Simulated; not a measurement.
{"material": "Fm-3m TiC(100) on C2/m Nb₆C₅(11-1)", "family": "joints between two conductors", "design": {"substrate": "Nb6C5", "film": "TiC", "fit": 1}, "method": "One abrupt interface between two stoichiometric slabs in vacuum, at 0 K, with the film strained to the substrate. Indices are on the axes of each space group's standard setting. Each crystal was relaxed beforehand in r²SCAN+rVV10 in VASP. The learned potential PET-MAD ranked its faces and endings, and with D3 chose the arrangement, and but for magnetic metals and some other magnets set the film's thinning and inner displacements and each slab's far face, which DFT holds as they are. r²SCAN+rVV10 in our DFT code (PAW, 480 eV, dipole correction) relaxed up to 6 Å on each side of the interface, and the same atoms of each slab alone, for up to three pairs of endings. The values are those of the pair with the highest work of separation less the cost of its two cuts, which is the potential's less what the bare slabs gain in DFT.", "check_against_measurements": {"summary": "The works were compared with published values for 30 pairs. The 6 pairs of solid elements, whose values rest on estimated surface energies, were 0.27 J/m² off (root mean square), but the 24 of a metal on a carbide, nitride or boride, mostly measured as liquid drops and then raised by 28% (the median by which the solid metals' calculated surface energies exceed their liquids' measured surface tensions), were 1.3 J/m² too high on average, and their differences hardly beat predicting none (1.15 against 1.26 J/m²). The work functions of 41 faces, nearly all of elements, were 0.31 eV off, and 0.11 eV too low on average. Works between other compounds, and the distance, are unchecked. About a fifth of the library was added after this comparison: most of its magnets, ordered alloys and semimetals, every crystal of over 24 atoms, and those with Pr, Nd or a noble gas.", "properties": {"work of separation": {"bar": "missed, with an error in a change of 1.18 J/m², against a bar of 0.45 and 1.44 for predicting no change", "least_change_taken_as_resolved": "1.45 J/m²"}, "contact potential": {"bar": "missed, with an error in a change of 0.41 eV, against a bar of 0.30 and 0.82 for predicting no change", "least_change_taken_as_resolved": "0.45 eV"}}}, "warnings": ["Nothing tests how far the two crystals would react in time, or whether this interface could be grown. Other faces, endings or oxygen contents can give very different values."], "substrate": {"formula": "Nb6C5", "space_group": "C2/m", "lattice_lengths_A": [5.478, 9.474, 5.469], "face": "(11-1)", "cells_in_the_ending": 1, "outer_planes_before_relaxing": "Nb₂, C₂ at 0.7 Å, Nb₂ at 1.3 Å, C₂ at 2.0 Å", "on_the_relaxed_bare_face": "each element's outermost atom lies at a depth of 0.0 Å for Nb and 0.4 Å for C", "bare_work_function_eV": 3.63}, "film": {"formula": "TiC", "space_group": "Fm-3m", "lattice_lengths_A": [4.326, 4.326, 4.326], "face": "(100)", "cells_in_the_ending": 1, "outer_planes_before_relaxing": "TiC, TiC at 2.2 Å", "on_the_relaxed_bare_face": "each element's outermost atom lies at a depth of 0.0 Å for C and 0.1 Å for Ti", "note": "The lattice lengths are the unstrained crystal's, and the bare levels the strained film's.", "bare_work_function_eV": 4.61}, "fit": "7 cells of TiC(100) on 2 of Nb₆C₅(11-1), with [01-3] along [112], in 66.0 Å² and 150 atoms; the film is strained by +3.1% and −2.2% in the plane and +0.0% along its normal", "values": {"work_of_separation_J_per_m2": 3.09, "shortest_distance_across_A": 2.08, "contact_potential_eV": 0.98}, "standard_errors": {"work_of_separation_J_per_m2": 0.07, "contact_potential_eV": 0.4, "shortest_distance_across_A": 0.33}, "definitions": {"work_of_separation_J_per_m2": "The energy to part the interface into two relaxed slabs, with the film still strained.", "shortest_distance_across_A": "The shortest distance between an atom of the substrate and one of the film.", "contact_potential_eV": "The film's work function less the substrate's, on the bare faces that join.", "standard_errors": "Rough allowances for tied endings, a field in a slab, charge in r²SCAN's bands or a semimetal's gap on the k-mesh. They aren't statistical, and leave out the method's own error."}, "search": ["the learned potential PET-MAD, with D3's dispersion, relaxed 32 placings of 2 pairs of endings, and has a work of separation of 3.56 J/m² for this one", "Nb₆C₅ ends, before relaxing and in one cell of its face, in Nb₂, C₂ at 0.7 Å, Nb₂ at 1.3 Å, C₂ at 2.0 Å", "TiC ends, before relaxing and in one cell of its face, in TiC, TiC at 2.2 Å"], "other_endings": ["in the same DFT with Nb₆C₅ ending in C, Nb₂ at 0.7 Å, C₂ at 1.4 Å, Nb₂ at 2.0 Å, which ranks 0.13 J/m² behind: contact potential +0.17 eV and work of separation 2.95 J/m², with a bare work function of 4.43 eV for Nb₆C₅ and C–C nearest across (its joined cell's furthest atom, of C, moved 0.70 Å)", "another pair of endings ties with the first, in this ranking or in the potential's alone, so its values could have come first"], "bonding": "shortest distance across 2.08 Å (C–Nb, the film's atom first); contacts within 1.17 times their covalent radii and 0.7 Å of both atoms' shortest: C–Nb 7.6 per nm² at 2.08–2.65 Å, Ti–C 3.0 per nm² at 2.56–2.62 Å, Ti–Nb 9.1 per nm² at 2.72–3.63 Å", "structure": {"cell_A": [[3.652, 6.035, 0.0], [-7.292, 6.035, 0.0], [0.0, 0.0, 38.4]], "symbols": "C Nb Nb C C Nb Nb C C Nb Nb C Nb Nb C C Nb Nb C C Nb Nb C Nb Nb C C Nb Nb C C Nb Nb C Nb Nb C C Nb Nb C C Nb Nb C Nb Nb C C Nb Nb C C Nb Nb C Nb Nb C C Nb Nb C C Nb Nb Ti C Ti C Ti C Ti C Ti C Ti C Ti C Ti C Ti C Ti C Ti C Ti C Ti C Ti C Ti C Ti C Ti C Ti C Ti C Ti C Ti C Ti C Ti C Ti C Ti C Ti C Ti C Ti C Ti C Ti C Ti C Ti C Ti C Ti C Ti C Ti C Ti C Ti C Ti C Ti C Ti C Ti C", "substrate_atoms": 66, "positions_from_the_learned_potential_A": [[-0.65, 4.7, 7.16], [-5.35, 6.51, 7.86], [1.0, 3.65, 7.91], [1.86, 5.49, 8.39], [-4.51, 8.47, 8.31], [-3.55, 10.41, 8.84], [-2.81, 7.37, 9.19], [0.02, 3.29, 9.72], [-6.34, 6.29, 9.73], [-5.5, 8.16, 10.41], [0.85, 5.21, 10.48], [-3.61, 7.13, 11.09], [-0.8, 3.0, 11.77], [-7.23, 6.08, 11.82], [0.92, 1.91, 12.45], [0.03, 4.94, 12.46], [-4.49, 6.87, 13.01], [1.79, 3.82, 13.24], [2.75, 5.75, 13.78], [-3.6, 8.77, 13.79], [-0.94, 4.62, 14.42], [-0.07, 1.65, 14.45], [0.92, 3.57, 15.15], [1.94, 5.48, 15.8], [-4.5, 8.52, 15.8], [-3.63, 10.38, 16.47], [-2.71, 7.37, 16.57], [0.06, 3.34, 17.04], [-6.43, 6.27, 17.12], [-5.57, 8.19, 17.79], [0.95, 5.24, 17.91], [-3.95, 7.05, 18.38], [-4.69, 10.1, 18.35], [-2.47, 10.73, 7.16], [0.12, 6.51, 7.86], [-0.82, 9.68, 7.91], [-3.61, 5.49, 8.39], [-2.69, 2.44, 8.31], [-1.73, 4.37, 8.84], [-0.99, 1.34, 9.19], [-1.8, 9.32, 9.72], [-0.87, 6.29, 9.73], [-0.02, 8.16, 10.41], [-4.62, 5.21, 10.48], [1.86, 7.13, 11.09], [-2.62, 9.04, 11.77], [-1.76, 6.08, 11.82], [-0.9, 7.95, 12.45], [-5.44, 4.94, 12.46], [0.98, 6.87, 13.01], [-3.68, 3.82, 13.24], [-2.73, 5.75, 13.79], [-1.8, 2.75, 13.79], [-2.75, 10.64, 14.42], [-1.89, 7.68, 14.47], [-0.9, 9.59, 15.17], [-3.55, 5.49, 15.81], [-2.68, 2.53, 15.83], [-1.82, 4.42, 16.49], [-0.89, 1.4, 16.44], [-1.76, 9.29, 17.07], [-0.94, 6.27, 17.48], [0.02, 8.19, 17.94], [-4.69, 5.14, 17.91], [1.83, 7.16, 18.31], [-2.91, 4.11, 18.37], [1.16, 3.3, 31.14], [0.63, 1.15, 31.24], [0.63, 1.15, 29.06], [1.15, 3.3, 29.07], [1.16, 3.3, 26.91], [0.63, 1.15, 26.92], [0.63, 1.14, 24.76], [1.15, 3.3, 24.76], [1.16, 3.3, 22.64], [0.63, 1.14, 22.53], [0.68, 1.21, 20.42], [1.2, 3.34, 20.43], [-0.41, 5.89, 31.14], [-0.93, 3.73, 31.24], [-0.93, 3.74, 29.06], [-0.41, 5.89, 29.07], [-0.41, 5.89, 26.91], [-0.93, 3.73, 26.92], [-0.93, 3.72, 24.76], [-0.41, 5.89, 24.76], [-0.41, 5.91, 22.65], [-0.93, 3.72, 22.57], [-0.88, 3.76, 20.53], [-0.43, 5.88, 20.44], [-1.45, 1.58, 31.14], [1.68, 5.46, 31.24], [1.68, 5.46, 29.06], [-1.45, 1.58, 29.07], [-1.45, 1.58, 26.91], [1.68, 5.46, 26.92], [1.68, 5.47, 24.77], [-1.45, 1.58, 24.75], [-1.45, 1.58, 22.58], [1.68, 5.47, 22.63], [1.61, 5.43, 20.62], [-1.45, 1.55, 20.37], [-1.97, 8.48, 31.14], [-2.49, 6.32, 31.24], [-2.49, 6.32, 29.06], [-1.97, 8.47, 29.07], [-1.97, 8.48, 26.91], [-2.49, 6.32, 26.92], [-2.5, 6.31, 24.77], [-1.96, 8.48, 24.76], [-1.95, 8.5, 22.65], [-2.49, 6.31, 22.63], [-2.42, 6.32, 20.61], [-2.01, 8.46, 20.4], [-3.01, 4.16, 31.14], [0.12, 8.04, 31.24], [0.12, 8.05, 29.06], [-3.01, 4.16, 29.07], [-3.01, 4.17, 26.91], [0.12, 8.04, 26.92], [0.12, 8.06, 24.76], [-3.02, 4.16, 24.76], [-3.04, 4.15, 22.6], [0.11, 8.05, 22.57], [0.02, 8.02, 20.45], [-3.01, 4.15, 20.45], [-3.53, 11.06, 31.14], [-4.05, 8.91, 31.24], [-4.05, 8.91, 29.06], [-3.53, 11.06, 29.07], [-3.53, 11.06, 26.91], [-4.05, 8.91, 26.92], [-4.05, 8.91, 24.78], [-3.53, 11.07, 24.74], [-3.52, 11.09, 22.6], [-4.04, 8.91, 22.66], [-4.02, 8.9, 20.7], [-3.59, 11.02, 20.25], [-4.58, 6.75, 31.14], [-5.1, 4.6, 31.24], [-5.1, 4.6, 29.06], [-4.58, 6.75, 29.07], [-4.57, 6.75, 26.91], [-5.1, 4.6, 26.92], [-5.1, 4.6, 24.76], [-4.58, 6.74, 24.76], [-4.59, 6.72, 22.61], [-5.11, 4.6, 22.53], [-5.16, 4.6, 20.35], [-4.54, 6.78, 20.46]], "relaxed_positions_A": [[-0.65, 4.7, 7.16], [-5.35, 6.51, 7.86], [1.0, 3.65, 7.91], [1.86, 5.49, 8.39], [-4.51, 8.47, 8.31], [-3.55, 10.41, 8.84], [-2.81, 7.37, 9.19], [0.02, 3.29, 9.72], [-6.34, 6.29, 9.73], [-5.5, 8.16, 10.41], [0.85, 5.21, 10.48], [-3.61, 7.13, 11.09], [-0.8, 3.0, 11.77], [-7.23, 6.08, 11.82], [0.92, 1.91, 12.45], [0.03, 4.94, 12.46], [-4.49, 6.87, 13.01], [1.79, 3.82, 13.24], [2.75, 5.76, 13.77], [-3.61, 8.78, 13.79], [-0.96, 4.61, 14.41], [-0.08, 1.66, 14.44], [0.91, 3.59, 15.15], [1.94, 5.48, 15.79], [-4.51, 8.55, 15.8], [-3.65, 10.4, 16.46], [-2.71, 7.38, 16.55], [0.05, 3.34, 17.06], [-6.44, 6.3, 17.16], [-5.57, 8.23, 17.81], [0.96, 5.24, 17.89], [-3.94, 7.08, 18.38], [-4.68, 10.12, 18.38], [-2.47, 10.73, 7.16], [0.12, 6.51, 7.86], [-0.82, 9.68, 7.91], [-3.61, 5.49, 8.39], [-2.69, 2.44, 8.31], [-1.73, 4.37, 8.84], [-0.99, 1.34, 9.19], [-1.8, 9.32, 9.72], [-0.87, 6.29, 9.73], [-0.02, 8.16, 10.41], [-4.62, 5.21, 10.48], [1.86, 7.13, 11.09], [-2.62, 9.04, 11.77], [-1.76, 6.08, 11.82], [-0.9, 7.95, 12.45], [-5.44, 4.94, 12.46], [0.98, 6.87, 13.01], [-3.68, 3.82, 13.24], [-2.73, 5.76, 13.79], [-1.8, 2.75, 13.79], [-2.76, 10.64, 14.42], [-1.91, 7.67, 14.46], [-0.92, 9.58, 15.17], [-3.56, 5.5, 15.82], [-2.68, 2.53, 15.83], [-1.83, 4.43, 16.48], [-0.9, 1.4, 16.43], [-1.79, 9.3, 17.09], [-0.97, 6.26, 17.5], [0.0, 8.19, 17.93], [-4.66, 5.16, 17.89], [1.82, 7.17, 18.33], [-2.91, 4.09, 18.38], [1.13, 3.28, 31.18], [0.61, 1.12, 31.28], [0.61, 1.13, 29.1], [1.13, 3.28, 29.11], [1.13, 3.28, 26.95], [0.61, 1.12, 26.96], [0.61, 1.12, 24.8], [1.13, 3.28, 24.8], [1.12, 3.27, 22.7], [0.61, 1.12, 22.58], [0.63, 1.17, 20.46], [1.16, 3.32, 20.46], [-0.43, 5.87, 31.18], [-0.95, 3.71, 31.28], [-0.95, 3.71, 29.1], [-0.43, 5.86, 29.11], [-0.43, 5.87, 26.95], [-0.95, 3.71, 26.96], [-0.96, 3.7, 24.81], [-0.43, 5.87, 24.79], [-0.44, 5.88, 22.7], [-0.95, 3.7, 22.61], [-0.9, 3.72, 20.54], [-0.45, 5.87, 20.44], [-1.48, 1.55, 31.18], [1.65, 5.43, 31.28], [1.65, 5.44, 29.1], [-1.48, 1.55, 29.11], [-1.48, 1.56, 26.95], [1.66, 5.43, 26.96], [1.66, 5.44, 24.82], [-1.47, 1.56, 24.79], [-1.47, 1.56, 22.64], [1.65, 5.44, 22.66], [1.59, 5.41, 20.66], [-1.48, 1.51, 20.4], [-1.99, 8.45, 31.18], [-2.51, 6.3, 31.28], [-2.52, 6.3, 29.1], [-1.99, 8.45, 29.11], [-1.99, 8.45, 26.95], [-2.51, 6.3, 26.96], [-2.52, 6.29, 24.81], [-1.99, 8.46, 24.79], [-1.98, 8.47, 22.7], [-2.51, 6.28, 22.66], [-2.46, 6.28, 20.62], [-2.06, 8.4, 20.37], [-3.04, 4.14, 31.18], [0.09, 8.02, 31.28], [0.09, 8.02, 29.1], [-3.04, 4.14, 29.11], [-3.04, 4.14, 26.95], [0.09, 8.02, 26.96], [0.1, 8.03, 24.81], [-3.04, 4.14, 24.79], [-3.05, 4.12, 22.64], [0.08, 8.03, 22.61], [-0.0, 8.0, 20.49], [-3.03, 4.12, 20.46], [-3.55, 11.04, 31.18], [-4.08, 8.88, 31.28], [-4.08, 8.89, 29.1], [-3.55, 11.04, 29.11], [-3.55, 11.04, 26.95], [-4.07, 8.88, 26.96], [-4.08, 8.88, 24.83], [-3.55, 11.04, 24.78], [-3.54, 11.06, 22.66], [-4.07, 8.88, 22.69], [-4.06, 8.86, 20.71], [-3.62, 10.98, 20.34], [-4.6, 6.73, 31.18], [-5.12, 4.57, 31.28], [-5.12, 4.57, 29.1], [-4.6, 6.73, 29.11], [-4.6, 6.73, 26.95], [-5.12, 4.57, 26.96], [-5.12, 4.58, 24.8], [-4.6, 6.72, 24.79], [-4.61, 6.7, 22.66], [-5.13, 4.57, 22.58], [-5.18, 4.61, 20.39], [-4.57, 6.76, 20.48]], "largest_force_eV_per_A": 0.068}, "run_times": ["structure search with the learned potential PET-MAD and D3 (150 atoms): 213 s on 16 vCPUs (AMD EPYC).", "r²SCAN+rVV10 relaxation of a slab in our DFT code, 5 runs (66 to 150 atoms): 47 to 343 s each on 16 vCPUs (AMD EPYC).", "r²SCAN+rVV10 single point of a slab in our DFT code, 5 runs (66 to 150 atoms): 51 to 680 s each on 16 vCPUs (AMD EPYC, Intel Xeon)."]}